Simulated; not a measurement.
{"formula": "ZnCr2Se4", "space_group": "Fd-3m", "property": "surface energy and band edges", "of": {"face": "(1 0 0)", "terminations": ["half a plane of Zn, with 2 Se at 1.22 Å beneath it as cut", "half a plane of Zn, with 2 Se at 1.22 Å beneath it as cut"]}, "method": {"name": "r²SCAN on a slab", "program": "dft", "known_error": "Magnets with a gap are untested, and on ten faces of other crystals ionisation energies were on average 0.8 eV too low in r²SCAN and 0.4 eV off in HSE06, and up to 1.7 and 1.1 too low."}, "notes": ["Those differ slightly, which adds to the error of any difference between the runs, and can by itself fail a check.", "The slab was started in the crystal's magnetic order, and no other was tried at the face.", "The band edges are the crystal's own, and leave out the face's states in the gap, which either side may hold.", "The moments are sizes, for each element's outermost atoms, however deep those lie. Each is within a sphere whose radius is about 0.4 of its atom's shortest bond, so a change in that bond at the face changes the value by that alone.", "The cut leaves half of one plane on each side, and a face that ends in a whole plane can have very different values.", "The cut breaks 7.2 Cr–Se (2.54 Å) and 3.6 Zn–Se (2.45 Å) bonds per nm², for the two new faces together.", "The slab's two sides end in the same planes, but their atoms may lie differently, so its energy and stress are their means, and any pair of numbers has one for each.", "The slab's atoms weren't shaken in DFT, so any distortion that orders the orbitals at the face may have been missed. In our tests with a U on six faces whose ions have a choice of orbitals, shaking lowered two surface energies, by 12 and 23%.", "The slab is bare and stoichiometric. A learned potential (PET-OMat) chose its cut and starting positions, from which r²SCAN relaxed it, with its middle held. A reconstruction may have been missed.", "The remaining notes are on the crystal's structure and ground state.", "r²SCAN can choose the wrong magnetic order, or give one to a crystal that really has none."], "caution": "Some of these results are doubtful; see the notes after them.", "values": {"mean_surface_energy_J_per_m2": 0.68, "ionisation_energy_eV": [5.93, 5.93], "electron_affinity_eV": [5.25, 5.25], "filled_surface_states_above_valence_top_eV": 0.61, "mean_tensile_surface_stress_averaged_over_directions_N_per_m": 0.0, "outer_atoms_move_out_from_slab_middle_A": [{"Zn": -1.88}, {"Zn": -1.89}], "moment_within_spheres_of_topmost_atoms_μB": [{"Cr": 2.89}, {"Cr": 2.9}], "their_moment_within_spheres_in_the_crystal_μB": [{"Cr": 2.92}, {"Cr": 2.92}]}, "structure": {"origin_choice": 2, "cell": {"a": 10.536}, "sites": [["Zn", "8a", 0.125, 0.125, 0.125], ["Cr", "16d", 0.5, 0.5, 0.5], ["Se", "32e", 0.2594, 0.2594, 0.2594]], "relaxed_in": "r²SCAN", "starting_structure": "a calculated one from the Materials Project", "slab": {"atoms": 84, "thickness_A": 15.8, "surface_cell": {"a": 7.45, "b": 14.9, "gamma": 90.0}}}, "ground_state": {"method": "r²SCAN", "program": "dft", "energy_above_hull_meV_per_atom": 0, "magnetic_order": "ferromagnetic"}, "notes_on_the_results": {"notes": ["Relaxing forms new Zn–Se bonds of 2.67 Å in place of severed ones.", "It moves Zn atoms by up to 1.9 Å, so the values are of a face that has rearranged, and may no longer end as it was cut.", "A calculation of the band edges in HSE06 failed.", "The surface stress isn't converged with thickness: a thinner slab gives 0.2 N/m.", "Another cut of this face, which the learned potential puts about as low or lower, wasn't calculated to the end or failed a check.", "The remaining notes are on the crystal's structure and ground state.", "The gap depends on the magnetic order: on the k-points of the final runs in r²SCAN, an order with opposed spins at +9.0 meV per Cr has a gap about 0.4 eV wider than the given order's.", "Without a U, the gap in r²SCAN of a compound with moments on an open d shell can be several times too narrow."]}, "run_times": {"this_property": ["The learned potential PET-OMat, first guess at the structure, which DFT may not use (14 atoms): 10 s on 4 vCPUs (AMD EPYC).", "The learned potential PET-OMat, screening and relaxations of candidate slabs, 4 runs: from 62 s (at most 96 atoms, 1 face) to 3.3 min (at most 96 atoms, 7 faces) on 16 vCPUs, summing to 7.3 min.", "r²SCAN single point, 24 runs (spin-polarised): from 34 s (28 atoms, 56 k-points) to 11 min (70 atoms, 48 k-points, cell with vacuum) on 16 vCPUs (AMD EPYC), summing to 84 min.", "r²SCAN single point, 3 runs (14 atoms, spin-polarised): from 58 s (96 k-points) to 90 s (120 k-points) on 4 vCPUs (AMD EPYC), summing to 3.5 min.", "r²SCAN single point (84 atoms, 32 k-points, spin-polarised, cell with vacuum): 9.4 min on 32 vCPUs (AMD EPYC).", "r²SCAN relaxation in a fixed cell, 8 runs (spin-polarised, cell with vacuum): from 1.8 min (56 atoms, 15 k-points, 2 steps) to 7.1 min (70 atoms, 20 k-points, 5 steps) on 16 vCPUs (AMD EPYC), summing to 30 min.", "r²SCAN single point with band energies (84 atoms, 8 k-points, bands at 14 k-points, spin-polarised, cell with vacuum): 10 min on 16 vCPUs (AMD EPYC).", "r²SCAN single point with band energies, 2 runs (14 atoms, bands at 1 k-point, spin-polarised): 14 s (3×3×3 k-mesh) and 20 s (4×4×4 k-mesh) on 4 vCPUs (AMD EPYC).", "HSE06 single point with band energies (14 atoms, 3×3×3 k-mesh, bands at 4 k-points, spin-polarised): 37 s on 16 vCPUs (AMD EPYC).", "PBEsol+U single point, 6 runs (14 atoms, 2×2×2 k-mesh, spin-polarised): 7 to 12 s each on 4 vCPUs (AMD EPYC), summing to 57 s.", "PBEsol+U search for the lowest filling of the orbitals (14 atoms, 2×2×2 k-mesh, spin-polarised, light settings): 6 s on 4 vCPUs (AMD EPYC).", "HSE06 single point with band energies (14 atoms, 3×3×3 k-mesh, bands at 4 k-points, spin-polarised): 2.4 min on 16 vCPUs (AMD EPYC).", "HSE06 single point, out of memory (56 atoms, 6 k-points, spin-polarised, cell with vacuum): 41 s on 32 vCPUs (AMD EPYC).", "HSE06 single point, unfinished (56 atoms, 6 k-points, spin-polarised, cell with vacuum): 5.0 h on 32 vCPUs (AMD EPYC).", "HSE06 single point (42 atoms, 6 k-points, spin-polarised, cell with vacuum): 76 min on 32 vCPUs (AMD EPYC).", "Together these used 242 vCPU-hours.", "These runs were for 6 cuts of its faces together."]}}